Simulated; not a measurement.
{"material": "amorphous SiO₂/largely crystalline HfO₂ with an oxide layer of 75% Sn and 25% Mo", "family": "dipole layers between amorphous silica and largely crystalline hafnia", "design": {"dopant": "Sn", "codopant": "Mo", "share": 25}, "added_cations_1e14_per_cm2": {"Mo": 1.81, "Sn": 5.44}, "method": "Learned potentials made this structure. NEP89 quenched the two films, and PET-MAD relaxed them, and then, with every mass set to 25 u, melted the middle of the stack at 5000 K, held it at 3200 K for 4.5 ps, cooled it to 1400 K in 9 ps and then to 100 K, and relaxed it. r²SCAN at 500 eV (PAW, Γ point, dipole correction) then relaxed it for up to 12 steps, towards 0.12 eV/Å. Atoms tagged 0 stayed where the potentials put them, and those tagged 2 moved as one body. The undoped stacks' and crystalline oxides' values were calculated beforehand in the DFT code, with the same PAW files. A threshold shift is the vacuum step of a blank, which is the same stack with a layer of HfO₂, less this stack's.", "check_against_measurements": "This method missed its check: for six elements, differences between mean shifts were 0.32 V off, where 0.25 was allowed and predicting no change gives 0.44. That supports a large change's direction, and not its size. The other quantities are unchecked. No measured shift was compared for Mo. No measured shift was compared for Sn.", "limits": "There is no silicon channel, gate metal or fixed charge, and the layer was put at the interface by hand. The potentials have no explicit long-range electrostatics. PET-MAD's energies favour large dipoles more than r²SCAN's do, so it probably exaggerates differences between layers. The slab's free faces can set its gap. The melt's height is fixed by an assumed volume for each oxide, which the added thickness mostly repeats.", "note": "This is one small glass. Its step scatters from glass to glass by 0.6 to 1.2 V, depending on the layer, so only the mean of many is a prediction. A state's shares are as the DFT code divides it among the atoms, and another division would give other shares.", "zero_of_the_shifts": "The blank only adds HfO₂ to HfO₂, which should shift nothing, yet its vacuum step lies 0.26 ± 0.05 V from that of the stack with no layer, for an unknown cause. So the zero of these shifts is unsure by about that much, and those from the blank were mostly more negative than the measured ones. This layer's mean shift is negative from the blank and positive from the stack with no layer, so the calculation doesn't show which way it moves a threshold.", "threshold_shift_of_all_cells_V": {"mean": -0.128, "standard_error": 0.074, "cells": 120, "mean_from_the_stack_with_no_layer": 0.146}, "r2SCAN": {"vacuum_step_hafnia_less_silica_eV": -2.117, "slab_gap_eV": 2.046, "highest_filled_state_shares": {"Si": 0.04, "O": 0.95, "Hf": 0.0, "Sn": 0.0, "Mo": 0.0}, "lowest_empty_state_shares": {"Si": 0.01, "O": 0.39, "Hf": 0.01, "Sn": 0.03, "Mo": 0.56}, "threshold_shift_V": 0.423, "largest_force_left_eV_per_angstrom": 0.188, "dopants": {"Mo": {"effective_coordination_number": 4.41, "oxygen_bond_angstrom": 1.816, "share_of_its_oxygens_on_Si": 0.11, "share_of_its_oxygens_on_Hf": 0.44}, "Sn": {"effective_coordination_number": 5.06, "oxygen_bond_angstrom": 2.016, "share_of_its_oxygens_on_Si": 0.66, "share_of_its_oxygens_on_Hf": 0.24}}, "Si_O_Si_bridges": 38, "oxygens_on_one_Si": 20, "O_O_bonds": 0}, "structure_from_the_learned_potentials": {"cell_angstrom": [10.5, 10.5, 30.0], "elements": "Si O O O O O Si O O O O O Si Si O Si O O O Si O O O Si O Si Si Si O O Si Si O Si Si Si O O O Si Si O Si O O Si O O O O O Si O Si O O O O Si O Si O Si O O O O O O O O O O O O O O O Hf Hf O O O O O Hf Hf Hf Hf O O O O O O O Hf O Hf Hf O Hf O Hf Hf O O O O O Hf O O O O O O Hf O O O Hf O O Hf Hf O Hf O O Hf O Hf Hf O Hf O O O O O O Hf Hf O Sn O O O O Sn Sn O O O Mo O O O O O Sn O O Sn Mo O O Sn O", "tags": "11011111001111111000010010000111011000100000100000101010101000101110011111122212122121211121221121222221222111211212211212111112221221221112221111111111111111111111111111", "positions_angstrom": [[9.679, 2.917, 11.58], [1.896, 7.198, 15.365], [5.498, 1.942, 7.962], [2.79, 8.028, 13.173], [5.171, 8.02, 12.405], [3.39, 7.43, 10.555], [2.374, 6.623, 9.61], [2.52, 4.922, 16.8], [8.62, 5.064, 6.862], [3.021, 6.167, 8.169], [1.842, 1.288, 12.161], [8.486, 3.966, 11.296], [3.73, 8.36, 11.841], [5.743, 0.9, 13.092], [2.702, 2.872, 14.333], [9.157, 9.215, 13.763], [9.967, 6.072, 11.391], [2.45, 4.68, 5.959], [6.457, 4.384, 8.191], [3.416, 8.642, 6.423], [3.221, 0.674, 7.602], [8.401, 5.779, 9.318], [1.993, 8.897, 7.219], [6.089, 3.212, 7.14], [3.784, 5.645, 14.259], [8.752, 9.887, 7.484], [2.376, 6.126, 6.654], [6.188, 8.374, 7.974], [5.011, 3.895, 6.136], [3.599, 1.598, 10.044], [2.552, 6.614, 13.969], [3.293, 0.986, 11.525], [9.232, 0.253, 6.185], [8.474, 5.608, 10.92], [9.398, 7.685, 16.288], [0.744, 7.982, 7.746], [3.233, 3.182, 7.955], [9.786, 8.64, 7.657], [1.084, 7.56, 9.273], [7.53, 5.58, 7.978], [8.826, 3.444, 6.764], [0.48, 1.343, 7.802], [0.002, 1.269, 6.243], [3.533, 9.895, 5.393], [1.404, 5.853, 13.145], [3.462, 3.5, 6.356], [7.404, 2.807, 6.292], [4.726, 8.61, 7.357], [8.807, 0.345, 8.804], [3.287, 2.171, 5.449], [5.532, 3.893, 16.018], [3.953, 1.818, 8.504], [0.509, 3.748, 12.086], [2.821, 0.724, 5.996], [1.862, 5.365, 10.509], [9.991, 2.781, 5.836], [4.44, 1.621, 12.475], [9.069, 2.975, 8.306], [6.874, 4.769, 15.937], [6.768, 6.92, 7.556], [9.789, 1.638, 8.863], [0.836, 6.633, 6.816], [0.832, 5.321, 11.754], [7.237, 9.408, 7.31], [3.434, 9.879, 11.423], [10.151, 1.969, 10.376], [9.548, 1.927, 12.878], [3.229, 7.18, 5.742], [1.272, 0.677, 5.482], [6.418, 7.125, 18.714], [0.268, 9.336, 13.469], [6.243, 8.579, 9.582], [1.488, 7.352, 18.154], [9.27, 3.848, 18.913], [9.083, 1.871, 20.804], [10.175, 5.346, 24.558], [2.118, 5.352, 24.597], [7.686, 3.604, 22.789], [2.7, 1.777, 19.054], [0.97, 0.096, 24.178], [6.774, 0.361, 19.445], [10.212, 3.595, 22.6], [2.119, 8.845, 24.597], [5.84, 9.677, 16.991], [4.919, 5.358, 24.539], [0.114, 0.028, 20.384], [3.55, 8.85, 23.063], [0.042, 3.676, 20.542], [9.631, 4.06, 16.83], [3.82, 8.794, 20.927], [4.921, 1.857, 24.541], [9.026, 9.059, 20.927], [10.212, 7.098, 22.601], [4.961, 7.102, 22.58], [1.242, 0.323, 18.543], [6.656, 3.273, 19.543], [8.803, 5.353, 23.085], [9.252, 0.049, 18.753], [8.802, 1.853, 23.085], [0.97, 7.098, 24.179], [7.688, 7.105, 22.789], [6.211, 0.106, 24.172], [4.92, 8.855, 24.537], [4.959, 7.082, 20.471], [0.971, 3.597, 24.18], [2.432, 0.098, 22.779], [4.96, 3.601, 22.584], [6.298, 8.712, 20.588], [9.031, 5.212, 21.026], [3.782, 5.389, 21.05], [6.212, 3.604, 24.172], [8.613, 1.997, 17.023], [1.035, 8.81, 20.524], [7.36, 5.355, 24.602], [4.018, 1.792, 20.863], [2.434, 3.601, 22.782], [10.175, 8.854, 24.557], [0.001, 0.897, 17.113], [3.997, 0.255, 18.735], [2.121, 1.847, 24.597], [4.211, 7.449, 16.496], [6.212, 7.105, 24.169], [6.232, 5.468, 20.648], [1.061, 0.633, 15.33], [7.855, 8.892, 19.316], [7.759, 5.369, 19.403], [8.653, 0.003, 14.703], [3.551, 1.85, 23.065], [7.362, 1.857, 24.607], [7.684, 0.107, 22.791], [4.863, 3.782, 20.443], [7.359, 8.856, 24.603], [3.55, 5.352, 23.065], [4.999, 10.381, 20.428], [2.431, 7.1, 22.778], [8.802, 8.856, 23.083], [8.992, 7.074, 19.295], [9.816, 6.11, 16.567], [6.625, 6.288, 15.463], [4.959, 0.103, 22.584], [10.179, 1.847, 24.553], [10.21, 0.094, 22.598], [0.101, 7.08, 20.515], [7.994, 1.888, 19.085], [7.334, 6.487, 11.578], [3.706, 4.035, 15.423], [3.873, 6.418, 18.821], [7.605, 4.796, 17.404], [4.03, 1.795, 16.613], [3.654, 3.48, 18.92], [1.043, 2.026, 13.8], [1.357, 9.13, 15.065], [8.979, 7.88, 14.725], [1.232, 1.956, 20.514], [10.238, 2.808, 15.19], [2.839, 6.609, 17.419], [1.035, 5.34, 20.274], [8.534, 8.948, 12.329], [6.656, 2.064, 13.735], [8.091, 4.0, 15.156], [0.68, 2.709, 17.65], [8.389, 2.0, 14.615], [6.399, 10.405, 12.074], [3.039, 9.674, 16.103], [6.834, 8.462, 11.483], [4.48, 0.152, 16.242], [5.095, 0.177, 14.54], [10.497, 8.916, 16.549], [6.181, 7.652, 16.791], [8.1, 8.271, 17.149]]}, "structure_after_r2SCAN": {"cell_angstrom": [10.5, 10.5, 30.0], "elements": "Si O O O O O Si O O O O O Si Si O Si O O O Si O O O Si O Si Si Si O O Si Si O Si Si Si O O O Si Si O Si O O Si O O O O O Si O Si O O O O Si O Si O Si O O O O O O O O O O O O O O O Hf Hf O O O O O Hf Hf Hf Hf O O O O O O O Hf O Hf Hf O Hf O Hf Hf O O O O O Hf O O O O O O Hf O O O Hf O O Hf Hf O Hf O O Hf O Hf Hf O Hf O O O O O O Hf Hf O Sn O O O O Sn Sn O O O Mo O O O O O Sn O O Sn Mo O O Sn O", "tags": "11011111001111111000010010000111011000100000100000101010101000101110011111122212122121211121221121222221222111211212211212111112221221221112221111111111111111111111111111", "positions_angstrom": [[9.712, 2.906, 11.552], [2.034, 7.031, 15.29], [5.498, 1.942, 7.962], [3.001, 7.982, 13.27], [5.26, 7.822, 12.298], [3.321, 7.333, 10.616], [2.344, 6.575, 9.593], [2.682, 4.82, 16.712], [8.62, 5.064, 6.862], [3.021, 6.167, 8.169], [1.917, 1.178, 12.011], [8.521, 3.948, 11.279], [3.827, 8.269, 11.82], [5.748, 0.794, 13.221], [2.592, 3.134, 14.104], [9.366, 9.149, 13.505], [10.048, 6.014, 11.382], [2.45, 4.68, 5.959], [6.457, 4.384, 8.191], [3.416, 8.642, 6.423], [3.221, 0.674, 7.602], [8.403, 5.787, 9.322], [1.993, 8.897, 7.219], [6.089, 3.212, 7.14], [3.957, 5.441, 14.215], [8.752, 9.887, 7.484], [2.376, 6.126, 6.654], [6.188, 8.374, 7.974], [5.011, 3.895, 6.136], [3.731, 1.554, 10.052], [2.773, 6.445, 13.927], [3.407, 0.897, 11.49], [9.232, 0.253, 6.185], [8.545, 5.587, 10.915], [9.561, 7.605, 15.968], [0.744, 7.982, 7.746], [3.233, 3.182, 7.955], [9.786, 8.64, 7.657], [1.077, 7.543, 9.272], [7.53, 5.58, 7.978], [8.826, 3.444, 6.764], [0.48, 1.343, 7.802], [0.002, 1.269, 6.243], [3.533, 9.895, 5.393], [1.615, 5.856, 12.995], [3.462, 3.5, 6.356], [7.404, 2.807, 6.292], [4.726, 8.61, 7.357], [8.807, 0.345, 8.804], [3.287, 2.171, 5.449], [5.727, 3.77, 15.838], [3.953, 1.818, 8.504], [0.551, 3.705, 12.097], [2.821, 0.724, 5.996], [1.852, 5.247, 10.39], [9.991, 2.781, 5.836], [4.49, 1.527, 12.521], [9.069, 2.975, 8.306], [7.05, 4.67, 15.683], [6.768, 6.92, 7.556], [9.789, 1.638, 8.863], [0.836, 6.633, 6.816], [0.917, 5.255, 11.702], [7.237, 9.408, 7.31], [3.578, 9.793, 11.413], [10.209, 1.98, 10.352], [9.59, 1.872, 12.803], [3.229, 7.18, 5.742], [1.272, 0.677, 5.482], [6.627, 7.003, 18.428], [0.475, 9.216, 13.223], [6.257, 8.57, 9.587], [1.498, 7.171, 17.99], [9.526, 3.801, 18.599], [9.369, 1.821, 20.512], [10.493, 5.304, 24.233], [2.436, 5.31, 24.272], [8.004, 3.562, 22.464], [2.833, 1.876, 18.597], [1.288, 0.055, 23.853], [7.007, 0.34, 19.134], [10.53, 3.554, 22.276], [2.437, 8.804, 24.272], [5.917, 9.514, 16.826], [5.237, 5.316, 24.214], [0.409, -0.037, 20.076], [3.868, 8.809, 22.738], [0.314, 3.634, 20.227], [9.819, 4.021, 16.558], [4.119, 8.791, 20.587], [5.239, 1.816, 24.216], [9.308, 9.033, 20.592], [10.53, 7.056, 22.276], [5.278, 7.061, 22.255], [1.518, 0.211, 18.22], [6.936, 3.234, 19.265], [9.121, 5.312, 22.76], [9.516, -0.007, 18.444], [9.12, 1.812, 22.76], [1.288, 7.057, 23.854], [8.006, 7.064, 22.464], [6.529, 0.064, 23.848], [5.237, 8.814, 24.212], [5.252, 7.032, 20.158], [1.289, 3.556, 23.855], [2.75, 0.056, 22.454], [5.278, 3.559, 22.259], [6.58, 8.691, 20.258], [9.332, 5.179, 20.697], [4.085, 5.338, 20.725], [6.53, 3.563, 23.847], [8.782, 1.902, 16.784], [1.326, 8.762, 20.255], [7.677, 5.314, 24.277], [4.308, 1.744, 20.535], [2.752, 3.559, 22.457], [10.493, 8.812, 24.232], [0.243, 0.793, 16.812], [4.274, 0.309, 18.332], [2.439, 1.806, 24.272], [4.382, 7.219, 16.243], [6.53, 7.064, 23.844], [6.522, 5.418, 20.393], [1.394, 0.48, 15.068], [8.124, 8.86, 18.988], [8.008, 5.33, 19.119], [8.934, -0.109, 14.549], [3.869, 1.809, 22.74], [7.68, 1.815, 24.282], [8.002, 0.066, 22.466], [5.149, 3.719, 20.142], [7.677, 8.815, 24.278], [3.868, 5.311, 22.74], [5.271, 10.366, 20.142], [2.749, 7.059, 22.453], [9.12, 8.815, 22.758], [9.227, 7.042, 18.979], [9.986, 6.03, 16.245], [6.814, 6.183, 15.194], [5.277, 0.062, 22.259], [10.497, 1.806, 24.228], [10.528, 0.052, 22.273], [0.401, 7.024, 20.13], [8.253, 1.84, 18.822], [7.461, 6.476, 11.644], [3.839, 3.77, 15.376], [3.966, 6.546, 18.627], [7.82, 4.734, 17.134], [3.751, 1.816, 16.415], [3.94, 3.49, 18.614], [1.167, 1.944, 13.627], [1.598, 8.972, 14.792], [9.137, 7.781, 14.406], [1.506, 1.933, 20.173], [10.423, 2.552, 15.124], [2.923, 6.537, 17.223], [1.336, 5.267, 20.0], [8.691, 9.024, 12.068], [6.72, 1.928, 13.818], [8.296, 3.892, 14.931], [0.992, 2.591, 17.462], [8.509, 1.846, 14.551], [6.398, 10.214, 12.298], [3.142, 9.45, 16.153], [6.923, 8.406, 11.455], [4.459, 0.064, 16.377], [5.034, 0.194, 14.646], [10.682, 8.806, 16.245], [6.318, 7.535, 16.521], [8.261, 8.186, 16.831]]}, "run_times": ["melt and quench of 2 cells with the learned potential PET-MAD, 64 runs (170 atoms): 3,435 to 5,877 s each on 4 vCPUs (AMD EPYC, Intel Xeon).", "r²SCAN relaxation, 128 runs (170 atoms): 149 to 1,060 s each on 16 vCPUs (AMD EPYC, Intel Xeon).", "HSE06 single point, 3 runs (170 atoms): 478 to 799 s each on 16 vCPUs (AMD EPYC, Intel Xeon)."]}